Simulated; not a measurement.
{"series": "Ions by the loss of acac from M(NH2)(acac), in the gas", "what_changes": "the central atom, M", "about": "These values are gathered from the members' own records, and the series may have further members that aren't given here. A pair of members is compared in the methods that have both. The methods disagree on it if two put it in opposite orders, each by more than any stated margin, and it's otherwise too close to tell if one is within that margin. Signs are counted likewise. A percentage is null where the mean size is within the margin. Agreement between methods doesn't show that they're right.", "quantities": [{"quantity": "the threshold at 0 K of dissociative attachment, with the electron on what is lost, in eV", "methods_and_checks": ["A threshold is the least energy that an electron has to bring for the parts at rest, with no barrier or resonance calculated, and a negative one means that the step gives out energy. Single points in PySCF, in a triple-zeta basis with diffuse functions (quadruple zeta for CCSD(T)), on ωB97X-D3(BJ) structures, with a shared spin–orbit shift and, unless the value is vertical, zero-point energy. A member may never have been made. Each ion has the lowest form that any start reached. Other isomers weren't searched for, and may lie lower. Thresholds of attachment aren't checked against measurements."], "members": [{"member": "e⁻ + Pd(NH2)(acac) → Pd(NH2) + acac⁻", "ωB97M-V": 0.05, "PBE0-D3(BJ)": 0.2, "r²SCAN-D4": 0.49, "B2GP-PLYP-D3(BJ)": 0.29}, {"member": "e⁻ + Pt(NH2)(acac) → Pt(NH2) + acac⁻", "ωB97M-V": 0.79, "PBE0-D3(BJ)": 0.84, "r²SCAN-D4": 0.98, "B2GP-PLYP-D3(BJ)": 0.86}, {"member": "e⁻ + Cu(NH2)(acac) → Cu(NH2) + acac⁻", "note": "The double hybrid lies 0.63 eV outside the other functionals' range for this value. Either side may be wrong, as where one determinant describes a species badly.", "ωB97M-V": 0.47, "PBE0-D3(BJ)": 0.63, "r²SCAN-D4": 0.93, "B2GP-PLYP-D3(BJ)": -0.16}], "agreement": {"margin": 0.05, "all methods": {"on_each_member's_sign": {"agree": 1, "disagree": 1, "too_close_to_tell": 1}, "on_each_pair's_order": {"agree": 1, "disagree": 1, "too_close_to_tell": 1}}, "PBE0-D3(BJ) against ωB97M-V": {"on_each_member's_sign": {"agree": 2, "disagree": 0, "too_close_to_tell": 1}, "on_each_pair's_order": {"agree": 3, "disagree": 0}, "mean_difference": 0.12, "mean_absolute_difference_as_percent_of_the_mean_size": 27.5, "mean_absolute_difference_in_changes_between_members_as_percent_of_their_mean_size": 14.9}, "r²SCAN-D4 against ωB97M-V": {"on_each_member's_sign": {"agree": 2, "disagree": 0, "too_close_to_tell": 1}, "on_each_pair's_order": {"agree": 2, "disagree": 0, "too_close_to_tell": 1}, "mean_difference": 0.363, "mean_absolute_difference_as_percent_of_the_mean_size": 83.2, "mean_absolute_difference_in_changes_between_members_as_percent_of_their_mean_size": 36.5}, "B2GP-PLYP-D3(BJ) against ωB97M-V": {"on_each_member's_sign": {"agree": 1, "disagree": 1, "too_close_to_tell": 1}, "on_each_pair's_order": {"agree": 2, "disagree": 1}, "mean_difference": -0.107, "mean_absolute_difference_as_percent_of_the_mean_size": 71.8, "mean_absolute_difference_in_changes_between_members_as_percent_of_their_mean_size": 117.6}}}, {"quantity": "the threshold at 0 K of dissociative ionisation, in eV", "methods_and_checks": ["A threshold is the least energy that an electron has to bring for the parts at rest, with no barrier or resonance calculated, and a negative one means that the step gives out energy. Single points in PySCF, in a triple-zeta basis with diffuse functions (quadruple zeta for CCSD(T)), on ωB97X-D3(BJ) structures, with a shared spin–orbit shift and, unless the value is vertical, zero-point energy. A member may never have been made. Each ion has the lowest form that any start reached. Other isomers weren't searched for, and may lie lower. The check that follows covers only the members that are marked as within it. On 16 measured thresholds of dissociative ionisation (of halomethanes, three hydrides and three carbonyls), ωB97M-V is off by a mean of 0.25 eV (2.1%), which passes the limit of 3% that was set beforehand, as do its trends."], "members": [{"member": "e⁻ + Pd(NH2)(acac) → Pd(NH2)⁺ + acac + 2 e⁻", "ωB97M-V": 10.51, "PBE0-D3(BJ)": 10.62, "r²SCAN-D4": 11.01, "B2GP-PLYP-D3(BJ)": 10.9}, {"member": "e⁻ + Pt(NH2)(acac) → Pt(NH2)⁺ + acac + 2 e⁻", "ωB97M-V": 11.77, "PBE0-D3(BJ)": 11.91, "r²SCAN-D4": 12.28, "B2GP-PLYP-D3(BJ)": 12.23}, {"member": "e⁻ + Cu(NH2)(acac) → Cu(NH2)⁺ + acac + 2 e⁻", "ωB97M-V": 11.07, "PBE0-D3(BJ)": 11.17, "r²SCAN-D4": 11.55, "B2GP-PLYP-D3(BJ)": 10.61}], "agreement": {"margin": 0.05, "all methods": {"on_each_member's_sign": {"agree": 3, "disagree": 0}, "on_each_pair's_order": {"agree": 2, "disagree": 1}}, "PBE0-D3(BJ) against ωB97M-V": {"on_each_member's_sign": {"agree": 3, "disagree": 0}, "on_each_pair's_order": {"agree": 3, "disagree": 0}, "mean_difference": 0.117, "mean_absolute_difference_as_percent_of_the_mean_size": 1.0, "mean_absolute_difference_in_changes_between_members_as_percent_of_their_mean_size": 3.2}, "r²SCAN-D4 against ωB97M-V": {"on_each_member's_sign": {"agree": 3, "disagree": 0}, "on_each_pair's_order": {"agree": 3, "disagree": 0}, "mean_difference": 0.497, "mean_absolute_difference_as_percent_of_the_mean_size": 4.5, "mean_absolute_difference_in_changes_between_members_as_percent_of_their_mean_size": 2.4}, "B2GP-PLYP-D3(BJ) against ωB97M-V": {"on_each_member's_sign": {"agree": 3, "disagree": 0}, "on_each_pair's_order": {"agree": 2, "disagree": 1}, "mean_difference": 0.13, "mean_absolute_difference_as_percent_of_the_mean_size": 3.9, "mean_absolute_difference_in_changes_between_members_as_percent_of_their_mean_size": 73.0}}}, {"quantity": "the threshold at 0 K of dissociative attachment, with the electron on what remains, in eV", "methods_and_checks": ["A threshold is the least energy that an electron has to bring for the parts at rest, with no barrier or resonance calculated, and a negative one means that the step gives out energy. Single points in PySCF, in a triple-zeta basis with diffuse functions (quadruple zeta for CCSD(T)), on ωB97X-D3(BJ) structures, with a shared spin–orbit shift and, unless the value is vertical, zero-point energy. A member may never have been made. Each ion has the lowest form that any start reached. Other isomers weren't searched for, and may lie lower. Thresholds of attachment aren't checked against measurements."], "members": [{"member": "e⁻ + Pd(NH2)(acac) → Pd(NH2)⁻ + acac", "ωB97M-V": 1.75, "PBE0-D3(BJ)": 1.8, "r²SCAN-D4": 1.96, "B2GP-PLYP-D3(BJ)": 1.68}, {"member": "e⁻ + Pt(NH2)(acac) → Pt(NH2)⁻ + acac", "ωB97M-V": 2.15, "PBE0-D3(BJ)": 2.16, "r²SCAN-D4": 2.29, "B2GP-PLYP-D3(BJ)": 2.14}, {"member": "e⁻ + Cu(NH2)(acac) → Cu(NH2)⁻ + acac", "ωB97M-V": 2.56, "PBE0-D3(BJ)": 2.58, "r²SCAN-D4": 2.79, "B2GP-PLYP-D3(BJ)": 1.99}], "agreement": {"margin": 0.05, "all methods": {"on_each_member's_sign": {"agree": 3, "disagree": 0}, "on_each_pair's_order": {"agree": 2, "disagree": 1}}, "PBE0-D3(BJ) against ωB97M-V": {"on_each_member's_sign": {"agree": 3, "disagree": 0}, "on_each_pair's_order": {"agree": 3, "disagree": 0}, "mean_difference": 0.0267, "mean_absolute_difference_as_percent_of_the_mean_size": 1.2, "mean_absolute_difference_in_changes_between_members_as_percent_of_their_mean_size": 4.9}, "r²SCAN-D4 against ωB97M-V": {"on_each_member's_sign": {"agree": 3, "disagree": 0}, "on_each_pair's_order": {"agree": 3, "disagree": 0}, "mean_difference": 0.193, "mean_absolute_difference_as_percent_of_the_mean_size": 9.0, "mean_absolute_difference_in_changes_between_members_as_percent_of_their_mean_size": 11.1}, "B2GP-PLYP-D3(BJ) against ωB97M-V": {"on_each_member's_sign": {"agree": 3, "disagree": 0}, "on_each_pair's_order": {"agree": 2, "disagree": 1}, "mean_difference": -0.217, "mean_absolute_difference_as_percent_of_the_mean_size": 10.1, "mean_absolute_difference_in_changes_between_members_as_percent_of_their_mean_size": 69.1}}}]}